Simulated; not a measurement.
{"formula": "Sr2CaPt", "space_group": "Cmcm", "property": "optical response and colour of a metal", "method": {"name": "r²SCAN+rVV10", "program": "dft", "known_error": "In our tests on 21 metals, its reflectance near 633 nm missed the measured one by 4 percentage points in the median, but by 19 to 28 in copper, TiN and AuAl₂, and in an earlier test by 38 in VN."}, "notes": ["The spectrum is that of independent particles, without local fields or spin–orbit coupling. The free electrons' damping isn't calculated, but taken as 0.1 eV. The transitions between bands are smeared by 0.1 eV, and their lifetimes, which would smooth peaks and dips, are left out.", "A reflectance is a flat surface's at normal incidence, and the colour is that of its mirror reflection in daylight. They and ε are means over polarisations. The film is free-standing and has that mean ε, and the sunlight is AM1.5G. The sphere is far smaller than the wavelength, and a value for a range is a mean over photon energy.", "Local fields would change ε most for light polarised perpendicular to its layers.", "The lowest plasmon is taken as the first energy at which ε₁ rises through zero with an ε₂ under 2, or under 5 if that zero is sharp. The strongest peak of energy loss can lie far higher."], "values": {"unscreened_plasma_energy_of_free_electrons_eV": 2.16, "least_unscreened_plasma_energy_over_polarisations_eV": 1.72, "polarisation_of_plasmon_and_onset": "along b", "lowest_plasmon_eV": 5.76, "interband_onset_eV": null, "reflectance_percent": {"450 nm": 40, "550 nm": 60, "633 nm": 61, "650 nm": 60}, "permittivity_at_633_nm": {"ε1": -6.4, "ε2": 9.4}, "interband_ε2": {"0.5 eV": 72, "0.75 eV": 41, "1 eV": 32, "1.25 eV": 18, "1.5 eV": 13, "2 eV": 9.0, "3 eV": 3.9, "5 eV": 3.7}, "plasmonic_quality_−ε1/ε2_at_633_nm": 0.68, "colour_CIELAB": {"L*": 81, "a*": -5, "b*": 19, "C*": 19}, "sunlight_absorbed_by_an_opaque_piece_percent": 40, "daylight_through_a_10_nm_film_percent": 51, "width_of_hyperbolic_range_eV": 0.0, "absorption_of_a_small_sphere_in_water_um2_per_um3": {"400 to 700 nm": 45, "700 to 1350 nm": 7.8}, "mean_interband_ε2_from_800_to_2500_nm": 32}, "structure": {"cell": {"a": 4.176, "b": 13.648, "c": 9.868}, "sites": [["Sr", "8f", 0, 0.1468, 0.0686], ["Ca", "4c", 0, 0.4087, 0.25], ["Pt", "4c", 0, 0.7636, 0.25]], "relaxed_in": "r²SCAN+rVV10", "starting_structure": "a calculated one from the Alexandria database"}, "ground_state": {"method": "r²SCAN+rVV10", "program": "dft", "energy_above_hull_meV_per_atom": 37, "magnetic_order": "none"}, "notes_on_the_results": {"notes": ["The free electrons' plasma energy is 2.16 eV (2.2 along a, 2.5 along b and 1.7 along c). The plasmon is given for light polarised along b, where the crystal conducts best. That polarisation's ε₁ first rises through zero at 3.13 eV, but with an ε₂ of 3.3 that is too damped to count as a plasmon. With such a loss a zero counts only if its width is under a fifth of its energy, and this one's width is more than that energy. The lowest zero that is sharp, or has little loss, is the plasmon at 5.76 eV. By axis, the lowest plasmons are: none under 8 eV (a zero at 3.06 eV is too damped) along a, 5.76 eV (a zero at 3.13 eV is too damped) along b and 6.68 eV (a zero at 0.10 eV is too damped) along c.", "For light polarised along b, the ε₂ of the transitions between bands is already over 1 at 0.3 eV, the lowest energy that is looked at, so no onset is given. A clear window, in which it stays under 1 just above the plasmon, is looked for only where the plasmon lies under 5 eV.", "At 633 nm, by axis, ε is −4.4 + 11i along a, −7.6 + 6.1i along b and −7.3 + 12i along c. Depending on the polarisation, it reflects 54% along a, 68% along b and 61% along c, a contrast of 14 points.", "Between 0.5 and 5 eV, a small sphere of it in water absorbs with its most prominent peak at 2.62 eV, where its cross-section for each volume is 69 μm² per μm³ and ε is −3.2 + 3.3i for the polarisation that absorbs most. By 5 eV that cross-section has risen further, to 92. The sphere's plasmon needs ε₁ near −3.5 and a small ε₂.", "From 3.07 eV to 3.72 eV, ε₁ is negative for one polarisation and positive for another, and that is the widest of several such stretches. But to count as hyperbolic it has to be larger in size than ε₂ in both, and no such range is 0.05 eV wide. Within that stretch it comes nearest at 3.62 eV, where ε is −0.68 + 5.3i along a, 0.57 + 4.3i along b and 0.03 + 4.3i along c.", "The remaining notes are on the crystal's structure and ground state.", "Another structure of this formula, one from Alexandria in space group Pnma, lies 8 meV per atom below the crystal."]}, "run_times": {"this_property": ["r²SCAN+rVV10 single point with independent-particle optics (8 atoms, 288 k-points, 144-point k-mesh for the optics, 164 bands, k·p interpolation between the k-points): 3.0 min on 4 vCPUs (Intel Xeon)."]}}